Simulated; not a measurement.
{"formula": "Cr2AgAu9", "space_group": "P4/mmm", "property": "Mössbauer parameters", "of": {"nucleus": "197Au"}, "method": {"name": "r²SCAN", "program": "dft", "known_error": "Those of linear gold(I) were 11 to 38% too small, and those of square-planar gold(III) up to 1.9 mm/s off, most of all where the measured one is near zero. These runs use the DFT code's usual PAW data, as the ground state did."}, "notes": ["The hyperfine field rests on the calculated magnetic order, leaves out its orbital and dipolar parts, which can be as large, and isn't given as a value. It has hardly been tested at this nucleus, and may be several times off.", "Spin–orbit coupling is left out, which can move the gradients at and beside Au. In our tests it moved some heavy elements' by next to nothing, and Bi's in Bi₂Se₃ by over half.", "The gradients are those of the magnetic state, whose order, uneven filling of the orbitals or slight distortion can give a site a gradient or an asymmetry that the structure's symmetry forbids.", "The remaining notes are on the crystal's structure and ground state.", "r²SCAN puts the magnetic metals Cr, Fe and Co too low in energy beside many of their compounds, so one that has been made can seem unstable, most of all where that element is among its competing phases.", "r²SCAN can give a metal moments that are too large, or that the real one lacks, and can choose the wrong order."], "structure": {"cell": {"a": 4.1, "c": 12.266}, "sites": [["Cr", "2g", 0, 0, 0.3336], ["Ag", "1a", 0, 0, 0], ["Au", "1c", 0.5, 0.5, 0], ["Au", "2e", 0, 0.5, 0.5], ["Au", "2h", 0.5, 0.5, 0.3345], ["Au", "4i", 0, 0.5, 0.1699]], "relaxed_in": "r²SCAN", "starting_structure": "a calculated one from the Alexandria database"}, "values": {"sites": {"Au1": {"isomer_shift_mm_per_s": null, "quadrupole_splitting_mm_per_s": -0.21, "Vzz_1e21_V_per_m2": -1.98, "asymmetry": 0, "Vzz_axis": "along c", "contact_hyperfine_field_T": null}, "Au2": {"isomer_shift_mm_per_s": null, "quadrupole_splitting_mm_per_s": -0.3, "Vzz_1e21_V_per_m2": -2.77, "asymmetry": 0.19, "Vzz_axis": "at right angles to c", "contact_hyperfine_field_T": null}, "Au3": {"isomer_shift_mm_per_s": null, "quadrupole_splitting_mm_per_s": -0.36, "Vzz_1e21_V_per_m2": -3.38, "asymmetry": 0, "Vzz_axis": "along c", "contact_hyperfine_field_T": null}, "Au4": {"isomer_shift_mm_per_s": null, "quadrupole_splitting_mm_per_s": -0.33, "Vzz_1e21_V_per_m2": -3.14, "asymmetry": 0.03, "Vzz_axis": "at right angles to c", "contact_hyperfine_field_T": null}}}, "ground_state": {"method": "r²SCAN", "program": "dft", "energy_above_hull_meV_per_atom": 18, "magnetic_order": "ferromagnetic"}, "notes_on_the_results": {"notes": ["The parameters are for atoms at rest. Velocities are for the γ ray of 77.3 keV. The splitting has the sign of eQVzz, for the ground level's tabulated quadrupole moment Q of +547 mb (Stone, IAEA, INDC(NDS)-0833, 2021). A site's number counts its element's sites in the structure's order.", "At Au1 the isomer shift comes out as 0.00 mm/s.", "At Au1 the calculation gives a contact hyperfine field of +37.0 T, counted as positive along the crystal's net spin moment.", "At Au2 the isomer shift comes out as +1.03 mm/s.", "At Au2 the calculation gives a contact hyperfine field of −60.4 T, counted as positive along the crystal's net spin moment.", "At Au3 the isomer shift comes out as +0.90 mm/s.", "At Au3 the calculation gives a contact hyperfine field of −64.8 T, counted as positive along the crystal's net spin moment.", "At Au4 the isomer shift comes out as +0.48 mm/s.", "At Au4 the calculation gives a contact hyperfine field of −25.4 T, counted as positive along the crystal's net spin moment.", "By Löwdin's projections in the DFT code, Au2's d orbitals hold 9.74 electrons, and dxy + dx²−y² − (dxz + dyz)/2 − dz² is 0.00, with z along the axis of Vzz; Au3's d orbitals hold 9.74 electrons, and dxy + dx²−y² − (dxz + dyz)/2 − dz² is 0.00, with z along the axis of Vzz; Au4's d orbitals hold 9.76 electrons, and dxy + dx²−y² − (dxz + dyz)/2 − dz² is 0.00, with z along the axis of Vzz. These counts move charge from anions to cations, so they compare only between sites with like neighbours, and to about 0.03 electron. A positive imbalance makes Vzz more positive, but uneven p orbitals, which aren't counted, often outweigh it.", "The isomer shift is against a source in Pt, from the density at the nucleus by a straight line that is fitted to the measured shifts of 12 sites. It misses those by nearly a fifth of their range, so the shift isn't given as a value."]}, "run_times": {"this_property": ["r²SCAN single point with electric field gradients (12 atoms, 968 k-points, spin-polarised): 85 s on 16 vCPUs (Intel Xeon).", "r²SCAN single point with electric field gradients on a coarser k-mesh as a check (12 atoms, 432 k-points, spin-polarised): 84 s on 4 vCPUs (Intel Xeon).", "r²SCAN single point (12 atoms, 432 k-points, spin-polarised): 28 s on 16 vCPUs (AMD EPYC).", "Together these used 36 vCPU-minutes."]}}